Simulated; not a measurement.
{"formula": "Na2Fe(SO4)2·2H2O", "space_group": "P2_1/c", "property": "electric field gradients and quadrupole couplings", "method": {"name": "r²SCAN+U (U = 2.5 eV on Fe)", "program": "dft", "known_error": "In our tests on 74 crystals, none a known magnet or with a U, 83 quadrupole couplings lay typically 10% from the measured ones, but small ones can be far off, and in four salts with nearly degenerate d orbitals Fe's Mössbauer splittings were mostly 1.6 to 3 times too large."}, "notes": ["The gradients are for atoms at rest. Vzz is the tensor's principal value of largest size. A coupling is the size of eQVzz/h, for the isotope's tabulated quadrupole moment Q (Stone, IAEA, INDC(NDS)-0833, 2021). A site's number counts its element's sites in the structure's order.", "The gradients are those of the magnetic state, whose order, uneven filling of the orbitals or slight distortion can give a site a gradient or an asymmetry that the structure's symmetry forbids. Where it makes a site's atoms differ, the largest is given. An NQR line leaves out the hyperfine field of that order, which would split it.", "Our tests had no ²H. Where water or a CH₃, NH₃ or NH₄ group turns, a measured coupling is an average, and can be far smaller.", "The remaining notes are on the crystal's structure and ground state.", "In our tests on oxides, the gap in r²SCAN with a U missed measured ones by 0.5 eV on average, and was about as often too wide as too narrow.", "r²SCAN+U can choose the wrong magnetic order, or give one to a crystal that really has none."], "caution": "The crystal's structure or ground state is in some doubt; see the notes after the results.", "structure": {"cell": {"a": 5.72, "b": 12.916, "c": 5.453, "beta": 105.96}, "sites": [["Na", "4e", 0.4243, 0.1175, 0.7464], ["Fe", "2a", 0, 0, 0], ["H", "4e", 0.0927, 0.2044, -0.0027], ["H", "4e", 0.3172, 0.1533, 0.1885], ["S", "4e", 0.223, 0.6175, 0.0734], ["O", "4e", 0.013, 0.1696, 0.4894], ["O", "4e", 0.1886, 0.1402, 0.0299], ["O", "4e", 0.2318, 0.5397, 0.873], ["O", "4e", 0.2661, 0.5609, 0.3225], ["O", "4e", 0.4245, 0.6914, 0.0909]], "relaxed_in": "r²SCAN+U (U = 2.5 eV on Fe)", "starting_structure": "a calculated one from the Materials Project"}, "values": {"sites": {"Na": {"Vzz_1e21_V_per_m2": -1.16, "asymmetry": 0.41, "Vzz_axis": "towards a neighbouring O", "isotope": "23Na", "quadrupole_coupling_size_MHz": 2.91, "highest_NQR_line_MHz": 1.5}, "Fe": {"Vzz_1e21_V_per_m2": 20.9, "asymmetry": 0.53}, "H1": {"Vzz_1e21_V_per_m2": 3.26, "asymmetry": 0.13, "isotope": "2H", "quadrupole_coupling_size_MHz": 0.225, "highest_NQR_line_MHz": 0.177}, "H2": {"Vzz_1e21_V_per_m2": 3.23, "asymmetry": 0.14, "isotope": "2H", "quadrupole_coupling_size_MHz": 0.224, "highest_NQR_line_MHz": 0.176}, "S": {"Vzz_1e21_V_per_m2": -1.33, "asymmetry": 0.43, "isotope": "33S", "quadrupole_coupling_size_MHz": 2.23, "highest_NQR_line_MHz": 1.15}, "O1": {"Vzz_1e21_V_per_m2": 13.5, "asymmetry": 0.12, "isotope": "17O", "quadrupole_coupling_size_MHz": 8.36, "highest_NQR_line_MHz": 2.5}, "O2": {"Vzz_1e21_V_per_m2": -12.6, "asymmetry": 0.71, "isotope": "17O", "quadrupole_coupling_size_MHz": 7.8, "highest_NQR_line_MHz": 2.16}, "O3": {"Vzz_1e21_V_per_m2": 14.1, "asymmetry": 0.09, "isotope": "17O", "quadrupole_coupling_size_MHz": 8.74, "highest_NQR_line_MHz": 2.62}, "O4": {"Vzz_1e21_V_per_m2": 14.1, "asymmetry": 0.11, "isotope": "17O", "quadrupole_coupling_size_MHz": 8.73, "highest_NQR_line_MHz": 2.61}, "O5": {"Vzz_1e21_V_per_m2": 13.6, "asymmetry": 0.12, "isotope": "17O", "quadrupole_coupling_size_MHz": 8.39, "highest_NQR_line_MHz": 2.51}}}, "ground_state": {"method": "r²SCAN+U", "program": "dft", "energy_above_hull_meV_per_atom": 0, "magnetic_order": "antiferromagnetic"}, "notes_on_the_results": {"notes": ["The remaining notes are on the crystal's structure and ground state.", "The electrons with a U may settle in several states, and this is the lowest that a search found in this cell."]}, "run_times": {"this_property": ["r²SCAN+U single point with electric field gradients (76 atoms, 56 k-points, spin-polarised): 5.2 min on 16 vCPUs (AMD EPYC)."]}}